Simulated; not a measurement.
{"material": "Fm-3m LaSb(100) on P2₁/m Nb₂Se₃(10-1)", "family": "joints between two conductors", "design": {"substrate": "Nb2Se3", "film": "LaSb", "fit": 1}, "method": "One abrupt interface between two stoichiometric slabs in vacuum, at 0 K, with the film strained to the substrate. Indices are on the axes of each space group's standard setting. Each crystal was relaxed beforehand in r²SCAN+rVV10 in VASP. The learned potential PET-MAD ranked its faces and endings, and with D3 chose the arrangement, and but for magnetic metals and some other magnets set the film's thinning and inner displacements and each slab's far face, which DFT holds as they are. r²SCAN+rVV10 in our DFT code (PAW, 480 eV, dipole correction) relaxed up to 6 Å on each side of the interface, and the same atoms of each slab alone, for up to three pairs of endings. The values are those of the pair with the highest work of separation less the cost of its two cuts, which is the potential's less what the bare slabs gain in DFT.", "check_against_measurements": {"summary": "The works were compared with published values for 30 pairs. The 6 pairs of solid elements, whose values rest on estimated surface energies, were 0.27 J/m² off (root mean square), but the 24 of a metal on a carbide, nitride or boride, mostly measured as liquid drops and then raised by 28% (the median by which the solid metals' calculated surface energies exceed their liquids' measured surface tensions), were 1.3 J/m² too high on average, and their differences hardly beat predicting none (1.15 against 1.26 J/m²). The work functions of 41 faces, nearly all of elements, were 0.31 eV off, and 0.11 eV too low on average. Works between other compounds, and the distance, are unchecked. About a fifth of the library was added after this comparison: most of its magnets, ordered alloys and semimetals, every crystal of over 24 atoms, and those with Pr, Nd or a noble gas.", "properties": {"work of separation": {"bar": "missed, with an error in a change of 1.18 J/m², against a bar of 0.45 and 1.44 for predicting no change", "least_change_taken_as_resolved": "1.45 J/m²"}, "contact potential": {"bar": "missed, with an error in a change of 0.41 eV, against a bar of 0.30 and 0.82 for predicting no change", "least_change_taken_as_resolved": "0.45 eV"}}}, "warnings": ["Nothing tests how far the two crystals would react in time, or whether this interface could be grown. Other faces, endings or oxygen contents can give very different values."], "caution": "Some of these results are doubtful; see the notes after them.", "substrate": {"formula": "Nb2Se3", "space_group": "P2_1/m", "lattice_lengths_A": [6.554, 3.453, 9.237], "face": "(10-1)", "cells_in_the_ending": 1, "outer_planes_before_relaxing": "Se₂, NbSe at 0.6 Å, Nb₂ at 1.8 Å, NbSe at 3.1 Å", "on_the_relaxed_bare_face": "each element's outermost atom lies at a depth of 0.0 Å for Se and 1.0 Å for Nb", "bare_work_function_eV": 4.84}, "film": {"formula": "LaSb", "space_group": "Fm-3m", "lattice_lengths_A": [6.539, 6.539, 6.539], "face": "(100)", "cells_in_the_ending": 1, "outer_planes_before_relaxing": "LaSb, LaSb at 3.3 Å", "on_the_relaxed_bare_face": "each element's outermost atom lies at a depth of 0.0 Å for Sb and 0.1 Å for La", "note": "The lattice lengths are the unstrained crystal's, and the bare levels the strained film's.", "bare_work_function_eV": 3.8}, "fit": "5 cells of LaSb(100) on 3 of Nb₂Se₃(10-1), with [031] along [101], in 103.2 Å² and 100 atoms; the film is strained by +0.2% and −3.6% in the plane and +0.6% along its normal", "values": {"work_of_separation_J_per_m2": 0.66, "shortest_distance_across_A": 3.08, "contact_potential_eV": -1.04}, "standard_errors": {}, "definitions": {"work_of_separation_J_per_m2": "The energy to part the interface into two relaxed slabs, with the film still strained.", "shortest_distance_across_A": "The shortest distance between an atom of the substrate and one of the film.", "contact_potential_eV": "The film's work function less the substrate's, on the bare faces that join."}, "search": ["the learned potential PET-MAD, with D3's dispersion, relaxed 32 placings, and has a work of separation of 0.74 J/m² for this one", "Nb₂Se₃ ends, before relaxing and in one cell of its face, in Se₂, NbSe at 0.6 Å, Nb₂ at 1.8 Å, NbSe at 3.1 Å", "LaSb ends, before relaxing and in one cell of its face, in LaSb, LaSb at 3.3 Å"], "other_endings": [], "bonding": "shortest distance across 3.08 Å (La–Se, the film's atom first); contacts within 1.17 times their covalent radii and 0.7 Å of both atoms' shortest: La–Se 9.7 per nm² at 3.08–3.82 Å, Sb–Nb 1.0 per nm² at 3.48 Å, La–Nb 1.0 per nm² at 3.70 Å", "structure": {"cell_A": [[0.0, 9.964, 0.0], [-10.358, 0.0, 0.0], [0.0, 0.0, 35.84]], "symbols": "Se Se Se Nb Nb Nb Nb Se Se Se Se Se Se Nb Nb Nb Nb Se Se Se Se Se Se Nb Nb Nb Nb Se Se Se Se Se Se Nb Nb Nb Nb Se Se Se Se Se Se Nb Nb Nb Nb Se Se Se Se Se Se Nb Nb Nb Nb Se Se Se La Sb La Sb La Sb La Sb La Sb La Sb La Sb La Sb La Sb La Sb La Sb La Sb La Sb La Sb La Sb La Sb La Sb La Sb La Sb La Sb", "substrate_atoms": 60, "positions_from_the_learned_potential_A": [[-6.04, 9.72, 7.01], [-4.32, 6.45, 6.87], [-6.04, 3.46, 7.37], [-4.31, 1.62, 7.84], [-4.31, 8.32, 8.59], [-6.04, 5.9, 8.72], [-6.04, 2.66, 9.89], [-4.31, 0.77, 10.18], [-6.04, 7.8, 10.39], [-4.31, 4.66, 10.53], [-6.04, 2.51, 12.83], [-4.31, 9.31, 12.93], [-6.03, 6.38, 13.22], [-4.29, 4.52, 13.52], [-4.31, 1.22, 14.61], [-6.05, 8.79, 14.71], [-6.1, 5.46, 15.61], [-4.31, 3.65, 15.96], [-6.07, 0.71, 16.39], [-4.36, 7.45, 16.29], [-2.58, 9.72, 7.01], [-0.86, 6.45, 6.87], [-2.58, 3.46, 7.37], [-0.86, 1.62, 7.84], [-0.86, 8.32, 8.59], [-2.59, 5.9, 8.72], [-2.59, 2.66, 9.89], [-0.86, 0.77, 10.18], [-2.59, 7.8, 10.39], [-0.86, 4.66, 10.53], [-2.59, 2.51, 12.84], [-0.89, 9.32, 12.95], [-2.6, 6.42, 13.27], [-0.89, 4.54, 13.49], [-0.75, 1.26, 14.6], [-2.61, 8.82, 14.76], [-2.56, 5.53, 15.66], [-0.82, 3.68, 16.0], [-2.56, 0.8, 16.43], [-0.79, 7.46, 16.34], [-9.49, 9.72, 7.01], [-7.77, 6.45, 6.87], [-9.49, 3.46, 7.37], [-7.76, 1.62, 7.84], [-7.77, 8.32, 8.59], [-9.5, 5.9, 8.72], [-9.49, 2.66, 9.89], [-7.77, 0.77, 10.18], [-9.49, 7.8, 10.39], [-7.76, 4.66, 10.53], [-9.51, 2.52, 12.78], [-7.75, 9.31, 12.89], [-9.5, 6.39, 13.12], [-7.77, 4.51, 13.44], [-7.89, 1.23, 14.57], [-9.46, 8.78, 14.68], [-9.49, 5.54, 15.47], [-7.86, 3.63, 15.91], [-9.5, 0.61, 16.49], [-7.77, 7.38, 16.32], [-6.59, 4.3, 28.79], [-9.7, 5.3, 28.97], [-9.7, 5.29, 25.65], [-6.6, 4.3, 25.62], [-6.58, 4.31, 22.29], [-9.7, 5.3, 22.33], [-9.74, 5.34, 18.97], [-6.54, 4.39, 19.04], [-2.45, 6.3, 28.79], [-5.56, 7.29, 28.97], [-5.56, 7.28, 25.65], [-2.45, 6.29, 25.62], [-2.45, 6.28, 22.28], [-5.56, 7.29, 22.39], [-5.66, 7.37, 19.04], [-2.51, 6.2, 19.05], [-4.52, 0.32, 28.79], [-7.63, 1.31, 28.97], [-7.63, 1.3, 25.65], [-4.53, 0.31, 25.62], [-4.52, 0.32, 22.41], [-7.63, 1.33, 22.38], [-7.66, 1.37, 18.97], [-4.53, 0.31, 19.33], [-0.38, 2.31, 28.79], [-3.49, 3.3, 28.97], [-3.49, 3.3, 25.65], [-0.38, 2.3, 25.62], [-0.38, 2.3, 22.4], [-3.5, 3.31, 22.36], [-3.44, 3.23, 18.9], [-0.37, 2.37, 19.3], [-8.67, 8.29, 28.79], [-1.42, 9.28, 28.97], [-1.41, 9.28, 25.65], [-8.67, 8.28, 25.62], [-8.67, 8.29, 22.43], [-1.42, 9.27, 22.36], [-1.39, 9.3, 18.89], [-8.71, 8.35, 19.36]], "relaxed_positions_A": [[-6.04, 9.72, 7.01], [-4.32, 6.45, 6.87], [-6.04, 3.46, 7.37], [-4.31, 1.62, 7.84], [-4.31, 8.32, 8.59], [-6.04, 5.9, 8.72], [-6.04, 2.66, 9.89], [-4.31, 0.77, 10.18], [-6.04, 7.8, 10.39], [-4.31, 4.66, 10.53], [-6.03, 2.53, 12.88], [-4.33, 9.35, 12.97], [-6.02, 6.38, 13.27], [-4.31, 4.5, 13.61], [-4.36, 1.25, 14.68], [-6.03, 8.71, 14.76], [-6.08, 5.46, 15.67], [-4.32, 3.64, 16.09], [-6.1, 0.66, 16.44], [-4.36, 7.44, 16.39], [-2.58, 9.72, 7.01], [-0.86, 6.45, 6.87], [-2.58, 3.46, 7.37], [-0.86, 1.62, 7.84], [-0.86, 8.32, 8.59], [-2.59, 5.9, 8.72], [-2.59, 2.66, 9.89], [-0.86, 0.77, 10.18], [-2.59, 7.8, 10.39], [-0.86, 4.66, 10.53], [-2.58, 2.53, 12.92], [-0.9, 9.36, 13.05], [-2.61, 6.39, 13.3], [-0.87, 4.53, 13.55], [-0.63, 1.39, 14.6], [-2.71, 8.72, 14.8], [-2.59, 5.54, 15.72], [-0.82, 3.71, 16.08], [-2.54, 0.73, 16.41], [-0.81, 7.47, 16.38], [-9.49, 9.72, 7.01], [-7.77, 6.45, 6.87], [-9.49, 3.46, 7.37], [-7.76, 1.62, 7.84], [-7.77, 8.32, 8.59], [-9.5, 5.9, 8.72], [-9.49, 2.66, 9.89], [-7.77, 0.77, 10.18], [-9.49, 7.8, 10.39], [-7.76, 4.66, 10.53], [-9.49, 2.56, 12.78], [-7.72, 9.36, 12.92], [-9.49, 6.41, 13.15], [-7.76, 4.52, 13.51], [-7.94, 1.32, 14.57], [-9.4, 8.74, 14.7], [-9.48, 5.56, 15.53], [-7.85, 3.65, 15.98], [-9.49, 0.57, 16.5], [-7.77, 7.4, 16.37], [-6.6, 4.35, 28.92], [-9.71, 5.34, 29.09], [-9.71, 5.34, 25.77], [-6.61, 4.34, 25.75], [-6.59, 4.33, 22.44], [-9.71, 5.34, 22.46], [-9.73, 5.34, 19.21], [-6.57, 4.39, 19.13], [-2.46, 6.34, 28.92], [-5.57, 7.33, 29.09], [-5.57, 7.33, 25.77], [-2.46, 6.33, 25.75], [-2.47, 6.33, 22.43], [-5.57, 7.32, 22.5], [-5.64, 7.36, 19.2], [-2.51, 6.23, 19.13], [-4.53, 0.36, 28.92], [-7.64, 1.36, 29.09], [-7.64, 1.35, 25.77], [-4.53, 0.36, 25.75], [-4.53, 0.35, 22.52], [-7.64, 1.36, 22.46], [-7.66, 1.35, 19.09], [-4.52, 0.32, 19.38], [-0.39, 2.35, 28.92], [-3.5, 3.35, 29.09], [-3.49, 3.34, 25.77], [-0.39, 2.35, 25.75], [-0.39, 2.33, 22.51], [-3.5, 3.34, 22.47], [-3.47, 3.27, 19.15], [-0.38, 2.36, 19.36], [-8.68, 8.33, 28.92], [-1.42, 9.33, 29.09], [-1.42, 9.32, 25.77], [-8.68, 8.33, 25.75], [-8.69, 8.33, 22.55], [-1.43, 9.31, 22.45], [-1.41, 9.32, 19.03], [-8.72, 8.36, 19.44]], "largest_force_eV_per_A": 0.06}, "notes_on_the_results": {"warnings": ["LaSb has few states at its Fermi level, which its faces, strain or doping can therefore move, and it's calculated without spin–orbit coupling."]}, "run_times": ["structure search with the learned potential PET-MAD and D3 (100 atoms): 120 s on 16 vCPUs (AMD EPYC).", "r²SCAN+rVV10 relaxation of a slab in our DFT code, 3 runs (40 to 100 atoms): 35 to 433 s each on 16 vCPUs (AMD EPYC, Intel Xeon).", "r²SCAN+rVV10 single point of a slab in our DFT code (100 atoms): 280 s on 60 vCPUs (AMD EPYC).", "r²SCAN+rVV10 single point of a slab in our DFT code, 2 runs (40 to 60 atoms): 90 to 111 s each on 16 vCPUs (AMD EPYC)."]}